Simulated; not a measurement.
{"material": "amorphous Zn₄₇Si₂₁Sn₁₇W₁₅ oxide", "family": "amorphous oxide semiconductors", "design": {"base": "Zn", "second": "W", "second_percent": 15, "third": "Si", "third_percent": 21, "fourth": "Sn", "fourth_percent": 17}, "nominal_atomic_percent": {"O": 62.69, "Si": 7.84, "Sn": 6.34, "W": 5.6, "Zn": 17.54}, "method": "One cell of this glass, which learned potentials quenched from the melt and DFT then relaxed. One cell's values scatter about the glass's. Springs kept the hot anions from pairing. So fast a quench leaves more disorder than a real glass has, and the composition may really crystallise or unmix. VASP then calculated the cells in r²SCAN+rVV10 at one k-point, without spin. A cell counts as relaxed if no force is over 0.15 eV/Å. A learned potential proposes how the ions follow a strain or a field, and directions in which it slides are pinned. That can leave one cell's modulus a fifth too high. The moduli are Voigt's averages, an upper bound. Neighbours are counted within 1.32 times the cation's usual distance to its three nearest anions, and their means are over the cations. The mean bond length averages each kind of bond's median. The formation energy is from the elements' crystals and molecules, whose runs had their own cutoff and k-meshes, with no correction. The electrons' responses are plain r²SCAN's. The spectrum is of independent electrons on a finer mesh, with the empty bands raised by HSE06's shift. Tauc's line is fitted where α is 30,000 to 200,000 per cm, and no gap is given where it ends well below the cells' lowest transitions. The index is at 633 nm, from ε∞ in a finite field, with that spectrum's dispersion.", "check_against_measurements": {"summary": "Against measurements on dense films and bulk glasses of oxides and oxynitrides, this method's mean error, and its root-mean-square error in a change, were: density 1% low and 5% (45 cases); Young's modulus 18% low and 21% (29 cases); index 1% high and 3% (34 cases); dielectric constant κ 3% low and 37% (76 cases); Tauc gap 13% low and 23% (31 cases, and 1 with no value). Over amorphous materials of all sorts, they were 1% high and 2% for 50 bond lengths, and 1% high and 13% for 53 coordination numbers. No formation energy or thermal conductivity was compared.", "properties": {"density": {"bar": "met", "least_change_taken_as_resolved": "12%"}, "Young's modulus": {"bar": "missed, with an error in a change of 21% (23% among films), against a bar of 11% and 64% for predicting no change", "least_change_taken_as_resolved": "26%"}, "refractive index": {"bar": "missed, with an error in a change of 4.1% among films, against a bar of 3.5% and 19% for predicting no change", "least_change_taken_as_resolved": "7%"}, "dielectric constant κ": {"bar": "missed, with an error in a change of 37% (45% among films), against a bar of 15% and 90% for predicting no change", "least_change_taken_as_resolved": "57%"}, "mean bond length": {"bar": "missed, with an error in a change of 2.7% among films, against a bar of 2% and 22% for predicting no change", "least_change_taken_as_resolved": "4%"}, "mean coordination number": {"bar": "missed, with an error in a change of 13% (15% among films), against a bar of 10% and 69% for predicting no change", "least_change_taken_as_resolved": "17%"}}}, "atoms_in_the_cell": {"O": 64, "Si": 8, "Sn": 6, "W": 6, "Zn": 18}, "density_g_per_cm3": 5.478, "youngs_modulus_gpa": 87.336, "mean_coordination": 4.711, "mean_bond_length_angstrom": 1.924, "formation_energy_ev_per_atom": -2.108, "static_dielectric_constant": 10.575, "refractive_index": 1.887, "tauc_gap_ev": 4.024, "bulk_modulus_gpa": 71.827, "shear_modulus_gpa": 33.659, "electronic_dielectric_constant": 3.44, "hse06_gap_between_levels_at_gamma_ev": 3.636, "failures": [], "structure_from_the_learned_potential": {"cubic_cell_side_angstrom": 10.934, "positions_angstrom": {"O": [[4.477, 10.398, 9.538], [2.447, 1.144, 10.137], [5.722, 6.087, 10.093], [9.148, 0.652, 6.24], [6.943, 10.21, 10.273], [7.025, 2.326, 1.663], [9.83, 9.965, 3.174], [9.763, 2.917, 1.705], [6.633, 4.102, 7.596], [7.17, 6.566, 7.837], [1.327, 4.598, 2.778], [1.288, 4.002, 5.895], [7.309, 1.218, 8.485], [9.375, 3.406, 7.154], [3.073, 8.623, 6.167], [0.321, 5.339, 9.1], [0.387, 1.414, 4.981], [0.73, 8.02, 1.753], [5.568, 6.83, 3.061], [0.343, 6.804, 4.421], [5.595, 8.606, 8.137], [4.93, 1.366, 0.417], [2.575, 0.783, 6.575], [7.159, 10.731, 4.824], [8.033, 9.545, 7.915], [8.584, 5.341, 9.784], [8.624, 1.789, 3.784], [4.404, 3.018, 6.259], [6.444, 10.144, 2.555], [4.574, 6.341, 7.587], [3.201, 9.205, 0.871], [0.521, 9.492, 6.184], [3.743, 5.15, 4.762], [1.115, 2.365, 7.936], [10.782, 7.817, 9.808], [4.394, 3.793, 2.339], [5.493, 0.179, 7.17], [4.349, 2.105, 8.888], [9.191, 9.048, 0.688], [6.971, 5.004, 1.64], [1.145, 7.233, 7.497], [5.388, 1.491, 3.791], [2.966, 7.54, 3.358], [0.145, 10.789, 0.758], [10.038, 5.563, 1.126], [7.13, 2.27, 5.835], [8.239, 7.236, 3.362], [9.068, 8.419, 5.378], [1.935, 9.525, 8.416], [1.82, 10.201, 3.269], [9.723, 2.487, 9.937], [4.612, 9.931, 4.43], [3.685, 4.056, 10.82], [6.021, 7.554, 5.642], [2.395, 7.08, 9.869], [2.779, 2.38, 4.253], [1.07, 3.374, 0.027], [6.518, 3.582, 10.039], [6.449, 4.512, 4.428], [8.677, 0.554, 1.406], [9.649, 5.961, 6.51], [2.779, 4.675, 8.302], [10.336, 0.029, 8.576], [8.945, 5.048, 4.127]], "Si": [[5.826, 7.261, 7.187], [8.508, 2.002, 2.17], [4.08, 0.93, 10.032], [0.96, 6.879, 9.09], [5.759, 10.875, 3.842], [8.043, 1.135, 5.157], [1.708, 8.701, 6.998], [9.765, 10.27, 1.585]], "Sn": [[9.271, 1.695, 8.121], [5.804, 2.216, 7.436], [5.514, 3.358, 0.779], [10.179, 4.331, 10.556], [4.643, 3.335, 4.266], [2.41, 3.118, 9.374]], "W": [[1.765, 2.224, 5.7], [6.512, 10.166, 8.555], [9.606, 6.733, 4.933], [2.208, 8.78, 2.285], [6.951, 5.813, 3.195], [6.933, 5.192, 9.142]], "Zn": [[3.86, 5.855, 9.45], [7.968, 4.097, 5.939], [10.103, 7.366, 0.727], [8.001, 9.202, 3.69], [3.644, 4.937, 6.632], [3.931, 10.398, 6.18], [2.546, 4.119, 1.489], [6.529, 0.237, 0.954], [10.388, 4.491, 2.755], [1.414, 0.439, 8.302], [3.147, 8.95, 9.865], [0.146, 1.678, 0.342], [4.446, 7.907, 4.623], [10.213, 9.65, 9.944], [0.33, 10.432, 4.469], [2.099, 5.739, 4.047], [0.041, 4.507, 7.277], [9.62, 9.72, 6.82]]}}, "structure_relaxed_by_dft": {"cubic_cell_side_angstrom": 10.873, "positions_angstrom": {"O": [[4.396, 10.353, 9.456], [2.319, 1.129, 10.04], [5.757, 6.127, 10.195], [9.093, 0.637, 6.174], [6.844, 10.177, 10.224], [6.936, 2.254, 1.547], [9.769, 9.919, 3.147], [9.587, 3.052, 1.649], [6.722, 4.129, 7.504], [7.312, 6.669, 7.885], [1.297, 4.558, 2.825], [1.274, 4.055, 5.816], [7.27, 1.238, 8.467], [9.401, 3.348, 7.052], [3.105, 8.468, 6.185], [0.296, 5.241, 9.136], [0.357, 1.453, 4.942], [0.714, 8.003, 1.729], [5.533, 6.786, 2.978], [0.34, 6.81, 4.418], [5.534, 8.581, 8.014], [4.777, 1.401, 0.411], [2.547, 0.744, 6.469], [7.101, 10.659, 4.782], [7.989, 9.515, 7.887], [8.474, 5.14, 9.794], [8.531, 1.802, 3.717], [4.361, 3.031, 6.253], [6.397, 10.086, 2.507], [4.872, 6.104, 7.726], [3.238, 9.169, 0.907], [0.541, 9.386, 6.137], [3.765, 5.205, 4.78], [1.189, 2.395, 7.807], [10.68, 7.738, 9.72], [4.347, 3.8, 2.327], [5.452, 0.243, 7.144], [4.203, 2.104, 8.805], [9.098, 9.015, 0.66], [6.948, 4.912, 1.596], [1.148, 7.117, 7.476], [5.313, 1.464, 3.762], [2.919, 7.455, 3.353], [0.213, 10.638, 0.733], [10.006, 5.567, 1.165], [7.066, 2.256, 5.801], [8.213, 7.182, 3.315], [8.966, 8.407, 5.346], [1.911, 9.434, 8.373], [1.83, 10.159, 3.295], [9.783, 2.384, 9.859], [4.598, 9.791, 4.407], [3.628, 4.119, 10.757], [6.04, 7.374, 5.601], [2.361, 7.031, 9.879], [2.76, 2.42, 4.221], [1.099, 3.336, 0.069], [6.242, 3.581, 9.817], [6.403, 4.472, 4.364], [8.699, 0.591, 1.349], [9.612, 5.96, 6.509], [2.737, 4.787, 8.259], [10.316, 0.015, 8.483], [8.862, 5.022, 4.16]], "Si": [[5.924, 7.214, 7.176], [8.434, 2.015, 2.099], [3.96, 0.932, 9.96], [0.942, 6.774, 9.076], [5.701, 10.788, 3.812], [7.978, 1.131, 5.099], [1.708, 8.583, 6.97], [9.731, 10.215, 1.551]], "Sn": [[9.226, 1.678, 8.054], [5.784, 2.294, 7.454], [5.446, 3.379, 0.743], [10.084, 4.207, 10.642], [4.619, 3.336, 4.251], [2.38, 3.198, 9.291]], "W": [[1.742, 2.252, 5.674], [6.453, 10.142, 8.494], [9.536, 6.728, 4.928], [2.2, 8.731, 2.299], [6.919, 5.767, 3.139], [6.854, 5.253, 9.076]], "Zn": [[3.877, 5.85, 9.545], [7.981, 4.058, 5.877], [10.008, 7.339, 0.713], [7.944, 9.155, 3.601], [3.705, 4.962, 6.646], [3.92, 10.29, 6.149], [2.498, 4.122, 1.51], [6.418, 0.281, 0.931], [10.306, 4.504, 2.807], [1.428, 0.418, 8.156], [3.084, 8.899, 9.857], [0.42, 1.505, 0.125], [4.425, 7.726, 4.601], [10.164, 9.568, 9.852], [0.314, 10.388, 4.456], [2.025, 5.65, 4.166], [0.059, 4.529, 7.26], [9.579, 9.654, 6.786]]}}, "run_times": ["melt and quench on the learned potential PET-MAD-S 1.6 (with VASP's single points, to correct its pressure), 6 runs (99 to 102 atoms): 2,474 to 6,279 s each on 16 vCPUs (AMD EPYC).", "r²SCAN+rVV10 relaxation in VASP, 6 runs (99 to 102 atoms): 1,682 to 8,445 s each on 16 vCPUs (AMD EPYC, Intel Xeon).", "r²SCAN response to a field in VASP, 4 runs (99 to 102 atoms): 2,449 to 4,119 s each on 16 vCPUs (AMD EPYC, Intel Xeon).", "r²SCAN+rVV10 force constants in VASP, 4 runs (99 to 102 atoms): 1,853 to 2,140 s each on 16 vCPUs (AMD EPYC, Intel Xeon).", "r²SCAN+rVV10 elastic constants in VASP, 6 runs (99 to 102 atoms): 2,310 to 4,096 s each on 16 vCPUs (AMD EPYC, Intel Xeon).", "HSE06 levels in VASP, 4 runs (99 to 102 atoms): 252 to 373 s each on 16 vCPUs (AMD EPYC, Intel Xeon).", "r²SCAN optical spectrum in VASP, 4 runs (99 to 102 atoms): 1,080 to 2,328 s each on 16 vCPUs (AMD EPYC, Intel Xeon)."]}